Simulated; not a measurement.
{"material": "amorphous Si₅₄La₄₀B₆ oxide", "nominal_atomic_percent": {"B": 2.17, "La": 14.44, "O": 63.9, "Si": 19.49}, "how_its_cells_were_made": "The learned potential PET-MAD-S 1.6 cooled 6 melts of about 97 atoms (starting temperature 4200 to 4500 K) at 110 to 120 K/ps, with its pressure corrected to DFT's, to 45% of their starting temperature, and then to 300 K in a few ps. VASP, in r²SCAN+rVV10 without spin, then relaxed each glass's atoms and volume at 0 K. Springs kept the hot anions from pairing. So fast a quench leaves more disorder than a real glass has, and the composition may really crystallise or unmix.", "cells": 6, "density": {"method": "The volume that VASP's r²SCAN+rVV10 gave after the learned potential's quench.", "known_error": "It was 4% from the measured density (root mean square) in 45 oxide glasses and dense films.", "g_per_cm3": 4.25}, "thermal_conductivity": {"method": "Calculated by the harmonic theory of Allen and Feldman, in r²SCAN+rVV10 without spin, by our plane-wave PAW DFT code. That relaxed each cell's atoms again at its volume, to 0.003 eV/Å, and found its force constants by perturbation theory, at 500 eV and Γ. They were interpolated to 4×4×4 wavevectors, with the long-ranged forces of the Born charges. A mode's diffusivity sums its couplings to the others by the heat flux, and we gave that sum's delta function a Gaussian's standard deviation of 1.3 meV, which is four spacings of the lower half of the modes. The modes have Bose–Einstein statistics, and the structure is frozen at every temperature. Anharmonicity, the long free paths of sound waves, any electrons' heat and a film's interfaces are left out.", "known_error": "It usually reads low, and it failed its check on films. For about 55 bulk oxide glasses at room temperature, it gave a median 0.8 of the measured value, and 0.65 to 1.1 for eight in ten. About a quarter of those were measured as diffusivities, which we multiplied by our own heat capacities. For 19 oxide and nitride films the median was 0.8 too, but that range was 0.5 to 1.6, and it predicted the changes between one laboratory's films no better than assuming none. In–Zn and In–Ga–Zn oxides read 0.45 to 0.75, and no oxide of Hf or Zr could be checked. Other temperatures are nearly unchecked, and the cold values can be much lower still, as Si₃N₄'s was at 100 K.", "numerical_tests": "In tests on three to fourteen oxide cells each, other k-points, a higher cutoff or HSE06 moved the value at 300 K by under 2%. Twice the atoms moved Al₂O₃'s by 2%, and SiO₂'s by −1 ± 8%. VASP's force constants, with our own sum, agreed within 3% in two cells.", "cautions": ["Some of these results are doubtful; see the notes after them."], "at_300_k_w_per_m_k": 0.637, "its_standard_error_over_the_cells": 0.02, "by_cell_at_300_k_w_per_m_k": {"1": 0.641, "2": 0.601, "3": 0.692, "4": 0.627, "5": 0.592, "6": 0.67}, "thermal_diffusivity_at_300_k_mm2_per_s": 0.321, "by_temperature_w_per_m_k": {"100 K": 0.361, "150 K": 0.471, "200 K": 0.545, "250 K": 0.598, "300 K": 0.637, "400 K": 0.69, "500 K": 0.723, "600 K": 0.744}, "notes_on_the_results": {"cautions": ["In cell 1, some interpolated modes away from Γ are imaginary, and are left out."]}}, "minimum_thermal_conductivity": {"method": "Cahill and Pohl's formula, for comparison, with the speeds of sound from Voigt's averages of VASP's r²SCAN+rVV10 elastic constants. For those a learned potential proposed how the ions follow a strain.", "known_error": "For about 75 oxides and nitrides, the value at 300 K was a median 1.0 times the measured one, and 0.7 to 1.6 for eight in ten. Such cells' Young's moduli average about a fifth under the measured ones, so the speeds are probably a tenth low.", "longitudinal_and_transverse_speeds_km_per_s": [4.84, 2.54], "at_300_k_w_per_m_k": 0.85, "at_high_temperature_w_per_m_k": 0.94}, "thermodynamics": {"method": "Our harmonic sums over the same r²SCAN+rVV10 modes of our DFT code, at constant volume.", "known_error": "They weren't checked against measurements. They leave out anharmonicity, expansion, the glass transition and the configurational entropy.", "heat_capacity_j_per_g_k": {"100 K": 0.204, "150 K": 0.295, "200 K": 0.366, "250 K": 0.422, "300 K": 0.468, "400 K": 0.534, "500 K": 0.577, "600 K": 0.606}, "vibrational_entropy_at_300_k_j_per_k_and_mole_of_atoms": 18.5, "zero_point_energy_mev_per_atom": 85.8}, "vibrations": {"method": "Our sums over the same harmonic r²SCAN+rVV10 modes and Allen–Feldman diffusivities of our DFT code, with the cells pooled. A participation ratio is 1 where all atoms share a mode's energy equally.", "known_error": "They weren't checked against measurements. In four cells of various glasses, VASP's wavenumbers agreed within about 5 cm⁻¹ (root mean square). So small a cell describes the lowest band poorly, and overstates a localised mode's participation ratio.", "columns": ["per cent of the modes", "their mean diffusivity in mm²/s", "per cent of the conductivity at 300 K", "their mean participation ratio at Γ", "per cent of the infrared intensity at Γ, by the Born charges of every cell"], "by_wavenumber_per_cm": {"0 to 100": [9.9, 0.595, 27.1, 0.22, 1.2], "100 to 200": [17.2, 0.37, 28.2, 0.36, 6.4], "200 to 300": [13.9, 0.276, 15.8, 0.4, 8.5], "300 to 400": [11.6, 0.268, 11.4, 0.35, 6.2], "400 to 500": [11.4, 0.269, 9.7, 0.38, 10.6], "500 to 600": [7.2, 0.191, 3.8, 0.29, 4.8], "600 to 700": [3.3, 0.08, 0.6, 0.18, 1.8], "700 to 800": [3.8, 0.079, 0.5, 0.16, 3.5], "800 to 900": [4.5, 0.068, 0.4, 0.1, 11.2], "900 to 1000": [8.4, 0.149, 1.3, 0.17, 23.6], "1000 to 1100": [6.2, 0.217, 1.1, 0.16, 14.3], "1100 to 1200": [1.3, 0.108, 0.1, 0.05, 3.4], "1200 to 1300": [0.5, 0.064, 0.0, 0.03, 1.3], "1300 to 1400": [0.3, 0.048, 0.0, 0.02, 1.9], "1400 to 1500": [0.3, 0.026, 0.0, 0.02, 1.3]}}, "dielectric_response": {"method": "Perturbation theory in r²SCAN+rVV10 by our DFT code, on a shifted 2×2×2 mesh, with the ions' part from the harmonic modes at Γ. One soft mode can dominate that part in a cell, so these are medians over every cell.", "known_error": "These weren't themselves checked against measurements. In 356 oxide cells both constants were a median 2% above those of a method in VASP, whose static constant erred by about 25% against measured oxides. That one was 1.6 to 1.8 times too high for five of nine films with much La or Zr, and only 0.4 to 0.6 of the four highest measured constants, those of Nb₂O₅, SrTa₂O₆, LaLuO₃ and a bismuth borate.", "electronic_dielectric_constant": 3.06, "static_dielectric_constant": 12.2, "mean_born_charges_e": {"B": 2.3, "La": 3.98, "O": -1.96, "Si": 3.22}}, "run_times": ["r²SCAN+rVV10 relaxation, perturbation theory with a field and Allen–Feldman sums in our DFT code, 6 runs (97 atoms): 452 to 616 s each on 16 vCPUs (AMD EPYC)."]}